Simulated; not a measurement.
{"series": "on bare Al(111): first WL₆ dissociates at its bond to L; and in this step the fragment gives L to the face", "what_changes": "the ligand L", "about": "These values are gathered from the members' own records, and the series may have further members that aren't given here. A pair of members is compared in the methods that have both. The methods disagree on it if two put it in opposite orders, each by more than any stated margin, and it's otherwise too close to tell if one is within that margin. Signs are counted likewise. A percentage is null where the mean size is within the margin. Agreement between methods doesn't show that they're right.", "quantities": [{"quantity": "the barrier from the lowest earlier minimum on the surface to the saddle, in eV", "methods_and_checks": ["Plane-wave PAW DFT on slabs in the DFT code, with no zero-point terms. A learned potential proposed the structures, r²SCAN+rVV10 converged them, and any other method is a single point on those. This sort of step hasn't been checked against measurements. Where 17 of our saddles' energies from the gas were set against experiments, mostly for small molecules on silicon and metals, r²SCAN+rVV10 was off by 0.38 eV on average (70% of their mean size), and too low in 16. On the same structures the error was 0.30 eV (55%) in rev-vdW-DF2, 0.28 eV (51%) in RPBE. RPBE has no dispersion term, so can put a state that dispersion binds, as it does a large adsorbed molecule, far too high. The methods' agreement is therefore also counted without it."], "members": [{"member": "CO", "r²SCAN+rVV10": 0.57, "rev-vdW-DF2": 0.56, "RPBE": 0.69}, {"member": "F", "note": "Its own record lists a doubt. It counts from a metastable form of the surface, which other members may not.", "r²SCAN+rVV10": 0.08, "rev-vdW-DF2": 0.08, "RPBE": -0.01}], "agreement": {"margin": 0.03, "all methods but RPBE": {"on_each_member's_sign": {"agree": 2, "disagree": 0}, "on_each_pair's_order": {"agree": 1, "disagree": 0}}, "all methods": {"on_each_member's_sign": {"agree": 1, "disagree": 0, "too_close_to_tell": 1}, "on_each_pair's_order": {"agree": 1, "disagree": 0}}, "rev-vdW-DF2 against r²SCAN+rVV10": {"on_each_member's_sign": {"agree": 2, "disagree": 0}, "on_each_pair's_order": {"agree": 1, "disagree": 0}, "mean_difference": -0.005, "mean_absolute_difference_as_percent_of_the_mean_size": 1.5, "mean_absolute_difference_in_changes_between_members_as_percent_of_their_mean_size": 2.0}, "RPBE against r²SCAN+rVV10": {"on_each_member's_sign": {"agree": 1, "disagree": 0, "too_close_to_tell": 1}, "on_each_pair's_order": {"agree": 1, "disagree": 0}, "mean_difference": 0.015, "mean_absolute_difference_as_percent_of_the_mean_size": 32.3, "mean_absolute_difference_in_changes_between_members_as_percent_of_their_mean_size": 42.9}}}, {"quantity": "the largest rise on the whole way from the reactants to the products, any desorption included, in eV", "methods_and_checks": ["Plane-wave PAW DFT on slabs in the DFT code, with no zero-point terms. A learned potential proposed the structures, r²SCAN+rVV10 converged them, and any other method is a single point on those. This sort of step hasn't been checked against measurements. Where 17 of our saddles' energies from the gas were set against experiments, mostly for small molecules on silicon and metals, r²SCAN+rVV10 was off by 0.38 eV on average (70% of their mean size), and too low in 16. On the same structures the error was 0.30 eV (55%) in rev-vdW-DF2, 0.28 eV (51%) in RPBE. RPBE has no dispersion term, so can put a state that dispersion binds, as it does a large adsorbed molecule, far too high. The methods' agreement is therefore also counted without it."], "members": [{"member": "CO", "r²SCAN+rVV10": 0.57, "rev-vdW-DF2": 0.56, "RPBE": 0.69}, {"member": "F", "note": "Its own record lists a doubt. It counts from a metastable form of the surface, which other members may not.", "r²SCAN+rVV10": 0.08, "rev-vdW-DF2": 0.08, "RPBE": -0.01}], "agreement": {"margin": 0.03, "all methods but RPBE": {"on_each_member's_sign": {"agree": 2, "disagree": 0}, "on_each_pair's_order": {"agree": 1, "disagree": 0}}, "all methods": {"on_each_member's_sign": {"agree": 1, "disagree": 0, "too_close_to_tell": 1}, "on_each_pair's_order": {"agree": 1, "disagree": 0}}, "rev-vdW-DF2 against r²SCAN+rVV10": {"on_each_member's_sign": {"agree": 2, "disagree": 0}, "on_each_pair's_order": {"agree": 1, "disagree": 0}, "mean_difference": -0.005, "mean_absolute_difference_as_percent_of_the_mean_size": 1.5, "mean_absolute_difference_in_changes_between_members_as_percent_of_their_mean_size": 2.0}, "RPBE against r²SCAN+rVV10": {"on_each_member's_sign": {"agree": 1, "disagree": 0, "too_close_to_tell": 1}, "on_each_pair's_order": {"agree": 1, "disagree": 0}, "mean_difference": 0.015, "mean_absolute_difference_as_percent_of_the_mean_size": 32.3, "mean_absolute_difference_in_changes_between_members_as_percent_of_their_mean_size": 42.9}}}, {"quantity": "the reaction energy, in eV"}]}